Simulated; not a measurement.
{"formula": "Y7Ni2S2", "space_group": "Imm2", "property": "magnetic ground state among collinear orders", "method": {"name": "r²SCAN", "program": "dft", "known_error": "On metals with no moment on V to Ni or in an f shell in our tests, it told rightly whether a magnet has a net moment or is an antiferromagnet in 4 of 7, gave moments to 7 of 18 that have no magnetic order, and made weak magnets' moments several times too large. Its competing phases and elements may have used any of our builds. Put on one zero, their energies agreed within 0.13 meV per atom in nine of ten, but about one magnetic run in fifty ended in another state."}, "notes": ["The moments are spins alone, and a site's is that within a sphere whose radius is about 0.4 of its atom's shortest bond.", "A label such as Y1 counts that element's sites, in the structure's order.", "The polarisation is averaged over about 0.1 eV."], "caution": "Some of these results are doubtful; see the notes after them.", "structure": {"cell": {"a": 3.743, "b": 14.96, "c": 9.345}, "sites": [["Y", "2a", 0, 0, 0], ["Y", "4d", 0, 0.1193, 0.3878], ["Y", "4d", 0, 0.3115, 0.5915], ["Y", "4d", 0, 0.3689, 0.2383], ["Ni", "4d", 0, 0.241, 0.8918], ["S", "2a", 0, 0, 0.6299], ["S", "2b", 0, 0.5, 0.7386]], "relaxed_in": "r²SCAN", "starting_structure": "a calculated one from the Open Quantum Materials Database"}, "values": {"magnetic_order": "ferromagnetic", "kind_of_order_is_decided_in_this_method": false, "net_moment_μB_per_formula_unit": 1.47, "magnetisation_T": 0.065, "site_moments_μB": {"Y1": 0.11, "Y2": 0.09, "Y3": 0.07, "Ni": 0.08}, "spin_polarisation_at_fermi_level_percent": 30, "list_of_orders": [{"order": "parallel spins", "energy_meV_per_magnetic_atom": 0}, {"order": "no moments", "energy_meV_per_magnetic_atom": 5.6}]}, "ground_state": {"method": "r²SCAN", "program": "dft", "energy_above_hull_meV_per_atom": 65}, "notes_on_the_results": {"notes": ["By their coarse meshes of k-points, the list's energies can be several meV off.", "The magnetic order is undecided, since the lowest states are too close to rank with confidence. One of them has no moments, and the values are for another. The pairs that S bridges at over 140° are Y–S–Y at 5.51 Å (141°) and 5.99 Å (142°). DFT often gives a metal weak moments that the real one lacks, so this one's may not be real.", "No state is clearly lower than this one, of those found from eight collinear starts. The list's distances and energies, per magnetic atom, are from rougher runs with fewer k-points, on the structure relaxed from parallel spins. With the two compared states relaxed and with the full k-points, the best other state lies 3.8 meV per magnetic atom higher. One rougher run, whose opposed spins are slight within the atomic spheres, ended 2.8 meV per magnetic atom above parallel spins, and isn't counted among the other states. The atoms that count as magnetic here are 5/7 of the Y and all of the Ni."]}}